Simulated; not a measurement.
{"formula": "Cm2GeMoO8", "space_group": "I-4", "property": "electric field gradients and quadrupole couplings", "method": {"name": "r²SCAN", "program": "dft", "known_error": "In our tests on 74 crystals, none a known magnet or with a U, 83 quadrupole couplings lay typically 10% from the measured ones, but small ones can be far off, and in four salts with nearly degenerate d orbitals Fe's Mössbauer splittings were mostly 1.6 to 3 times too large."}, "notes": ["The gradients are for atoms at rest. Vzz is the tensor's principal value of largest size. A coupling is the size of eQVzz/h, for the isotope's tabulated quadrupole moment Q (Stone, IAEA, INDC(NDS)-0833, 2021). A site's number counts its element's sites in the structure's order.", "Spin–orbit coupling is left out, which can move the gradients at and beside Cm. In our tests it moved some heavy elements' by next to nothing, and Bi's in Bi₂Se₃ by over half.", "The gradients are those of the magnetic state, whose order, uneven filling of the orbitals or slight distortion can give a site a gradient or an asymmetry that the structure's symmetry forbids. Where it makes a site's atoms differ, the largest is given. An NQR line leaves out the hyperfine field of that order, which would split it.", "The remaining notes are on the crystal's structure and ground state.", "Nearly all the compounds of Cm from which the hull is built are copies of like elements' compounds, so a missing competing phase is likelier than usual.", "The gap in r²SCAN is typically 20 to 30% too narrow, by our tests.", "With spin–orbit coupling a gap in r²SCAN is usually too narrow, so it needn't be nearer the real one than the gap without.", "r²SCAN can choose the wrong magnetic order, or give one to a crystal that really has none."], "caution": "Some of these results are doubtful; see the notes after them.", "values": {"sites": {"Cm1": {"Vzz_1e21_V_per_m2": null}, "Cm2": {"Vzz_1e21_V_per_m2": null}, "Ge": {"Vzz_1e21_V_per_m2": 2.71, "asymmetry": 0.0, "isotope": "73Ge", "quadrupole_coupling_size_MHz": 12.8, "highest_NQR_line_MHz": 2.14}, "Mo": {"Vzz_1e21_V_per_m2": 10.9, "asymmetry": 0.0, "isotope": "95Mo", "quadrupole_coupling_size_MHz": 5.81, "highest_NQR_line_MHz": 1.74}, "O1": {"Vzz_1e21_V_per_m2": 3.43, "asymmetry": 0.31, "Vzz_axis": "towards a neighbouring Mo", "isotope": "17O", "quadrupole_coupling_size_MHz": 2.13, "highest_NQR_line_MHz": 0.626}, "O2": {"Vzz_1e21_V_per_m2": 9.07, "asymmetry": 0.19, "Vzz_axis": "towards a neighbouring Ge", "isotope": "17O", "quadrupole_coupling_size_MHz": 5.62, "highest_NQR_line_MHz": 1.67}}}, "structure": {"cell": {"a": 5.199, "c": 11.376}, "sites": [["Cm", "2a", 0, 0, 0], ["Cm", "2c", 0, 0.5, 0.25], ["Ge", "2b", 0, 0, 0.5], ["Mo", "2d", 0, 0.5, 0.75], ["O", "8g", 0.1479, 0.2466, 0.8305], ["O", "8g", 0.1591, 0.7609, 0.4148]], "relaxed_in": "r²SCAN", "starting_structure": "a guess, made by putting other elements into another crystal's structure, with its cell estimated from like compounds, by learned potentials and a fit to DFT's volumes"}, "ground_state": {"method": "r²SCAN", "program": "dft", "energy_above_hull_meV_per_atom": 0, "magnetic_order": "ferrimagnetic"}, "notes_on_the_results": {"notes": ["In 10²¹ V/m², Vzz comes out as −1.43 (asymmetry 0.00) at Cm1 and −23.7 (asymmetry 0.00) at Cm2. That isn't given as a value, since the f shell may be partly filled, and this calculation can't be relied on for which of its orbitals are filled.", "By Löwdin's projections, O1's p orbital along the axis of Vzz holds 1.52 electrons, and the two across it 1.64 each on average; O2's p orbital along the axis of Vzz holds 1.53 electrons, and the two across it 1.75 each on average. These counts move charge from anions to cations, so they compare only between sites with like neighbours, and to about 0.03 electron. In our tests such counts followed large changes of a gradient, but not always those of about 10%.", "The remaining notes are on the crystal's structure and ground state.", "Its opposed Cm moments are equal, as in an antiferromagnet, and it counts as ferrimagnetic only because no symmetry relates their sites."]}, "run_times": {"this_property": ["r²SCAN single point with electric field gradients (12 atoms, 256 k-points, spin-polarised): 1.9 min on 4 vCPUs (Intel Xeon).", "r²SCAN single point (12 atoms, 256 k-points, spin-polarised): 56 s on 4 vCPUs (AMD EPYC).", "Together these used 11 vCPU-minutes."]}}